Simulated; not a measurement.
{"formula": "AgRhO2", "space_group": "R-3m", "property": "point defect", "of": {"defect": "Rh vacancy"}, "method": {"name": "HSE06 supercell at one k-point, with the atoms held where r²SCAN left them after a search in PBEsol, and corrected for its size", "program": "VASP 6.6.1, with our DFT code for the band gap and the permittivities, and pydefect 0.10.1 for the correction", "known_error": "This sort of defect wasn't checked systematically, but donors' levels deeper than 0.1 eV were 0.3 eV from measured ones on average, and anion vacancies' 0.5 eV."}, "notes": ["Charges from +1 to −3 were calculated, in a supercell of 72 atoms whose images lie 9.9 Å apart. There, at one mean-value k-point, away from Γ, VASP relaxed 30 defect structures with PBEsol, and then, with r²SCAN, the best at each charge that the defect held. A relaxation stops, often at its first step in the second functional, once it is predicted to gain under 4 meV more in the first or 8 meV in the second, and that gain is counted. One that runs out of steps may have up to 50 meV left. The size correction (after Kumagai and Oba) uses a static permittivity of 11.8 to 12.4 by axis.", "Each charge's spin was chosen at a k-point that splits degenerate levels, and in PBEsol unless another came close there, so a higher one may be the true one.", "The remaining notes are on the crystal's structure and ground state.", "r²SCAN puts Cu's and Ag's filled d levels too high, so such a compound's gap is typically 0.8 to 1.5 eV too narrow, and can close."], "values": {"host_band_gap_eV": 2.11, "stable_charges": [0, -1, -2, -3], "transition_levels": [{"charges": "0/-1", "above_valence_band_eV": 1.23, "below_conduction_band_eV": 0.88}, {"charges": "-1/-2", "above_valence_band_eV": 1.47, "below_conduction_band_eV": 0.64}, {"charges": "-2/-3", "above_valence_band_eV": 1.73, "below_conduction_band_eV": 0.38}]}, "structure": {"cell": {"a": 3.075, "c": 18.684}, "sites": [["Ag", "3a", 0, 0, 0], ["Rh", "3b", 0, 0, 0.5], ["O", "6c", 0, 0, 0.1126]], "relaxed_in": "r²SCAN", "starting_structure": "a calculated one from the Materials Project"}, "ground_state": {"method": "r²SCAN", "program": "our DFT code", "energy_above_hull_meV_per_atom": 0, "magnetic_order": "none"}, "notes_on_the_results": {"notes": ["VASP then ran HSE06 on five of the defect's structures and on the perfect cell, with the atoms held. Those are the states that were stable in r²SCAN or might become so, and the hybrid hasn't tested any other charge. The valence-band top is the perfect cell's highest level, moved by r²SCAN's step from its k-point to the true top, and the gap of 2.1 eV is HSE06's by our DFT code.", "As the Fermi level rises through the gap, the defect's charge goes from 0 to −1, then −2, then −3. (0/−1) lies 1.23 eV above the valence-band top and 0.88 eV below the conduction-band bottom. (−1/−2) lies 1.47 eV above the valence-band top and 0.64 eV below the conduction-band bottom. (−2/−3) lies 1.73 eV above the valence-band top and 0.38 eV below the conduction-band bottom. No positive state was found to be stable in the gap.", "Counting from the valence-band top, the study from r²SCAN's energies, in the same gap, has (+1/0) at 0.43 eV; (0/−1) at 1.43 eV; (−1/−2) at 1.72 eV; (−2/−3) at 2.08 eV. Not all of that study's levels are settled.", "At a charge of −3, its 6 nearest O (at first 2.04 Å away) move about 0.1 Å outwards. At a charge of −2, with one unpaired electron and 79% of the atoms' spin on two O and four Rh, its 6 nearest O (at first 2.04 Å away) move about 0.15 Å outwards. At a charge of −1, with two unpaired electrons and 78% of the atoms' spin on four Rh and three O, its 6 nearest O (at first 2.04 Å away) move about 0.15 Å outwards. At a charge of 0, with three unpaired electrons, its 6 nearest O (at first 2.04 Å away) move about 0.2 Å outwards.", "At a charge of −1 or above, the vacancy's holes can bond the anions around it in many ways. So further starting structures brought those anions together, or moved one towards the empty site. The most promising new structures, if any, were also relaxed in r²SCAN, and count where it finds them clearly lower. A still lower one isn't ruled out. This method has missed carriers that trap themselves on low-spin Co in its oxides, so it may miss one on Rh here, and a level near a band edge may in truth be deeper. Not every starting structure settled in the search for a distortion that traps a hole at a charge of −3, so a lower state at a charge of −2 may have been missed."]}, "run_times": {"this_property": ["Our DFT code, r²SCAN single point (4 atoms, 256 k-points): 4 s on 4 vCPUs (AMD EPYC).", "Our DFT code, HSE06 single point with band energies (4 atoms, 432 k-points, bands at 4 k-points): 52 s on 16 vCPUs (AMD EPYC).", "Our DFT code, r²SCAN single point with band energies (4 atoms, 432 k-points, bands at 4 k-points): 4 s on 4 vCPUs (AMD EPYC).", "Our DFT code, r²SCAN DFPT Γ-point phonons, permittivity and Born charges with their ground state (4 atoms, 400 k-points, further k-points of its own for the field's response): 33 s on 4 vCPUs (Intel Xeon).", "pydefect, finite-size charge corrections, 37 runs: 2 to 3 s each on 4 vCPUs, summing to 84 s.", "Its runs, timed or not, include those on the perfect crystal, and the semilocal search for the defect's structures."]}}